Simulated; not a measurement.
{"material": "amorphous Si₅Te₄₉Se₄₆", "nominal_atomic_percent": {"Se": 46.0, "Si": 5.0, "Te": 49.0}, "how_its_cells_were_made": "A learned potential (a NEP) cooled 6 melts of about 100 atoms (starting temperature 1200 K) at 0.7 K/ps, under 0.3 GPa, and another, PET-MAD, annealed them. VASP, in r²SCAN+rVV10 without spin, then relaxed each glass's atoms and volume at 0 K. The melts were cooled under a load, which was chosen to bring six trial glasses near their measured densities. So fast a quench leaves more disorder than a real glass has, and the composition may really crystallise or unmix.", "cell": "Number 1 of 6. One cell's values scatter about the glass's.", "atoms_in_the_cell": {"Se": 46, "Si": 5, "Te": 49}, "structure": {"method": "A learned potential's quench, last relaxed in r²SCAN+rVV10 by our DFT code.", "cubic_cell_side_angstrom": 15.007, "positions_angstrom": {"Se": [[2.69, 6.42, 14.52], [7.96, 7.16, 12.76], [4.69, 5.46, 11.54], [8.08, 3.66, 7.88], [4.23, 4.7, 7.47], [3.05, 13.6, 5.98], [11.65, 1.77, 11.79], [1.71, 13.18, 4.14], [9.9, 4.08, 14.38], [2.55, 7.3, 9.1], [13.43, 0.44, 0.51], [4.62, 4.28, 3.7], [2.33, 10.47, 6.9], [4.32, 9.39, 1.03], [8.48, 10.45, 8.14], [5.61, 13.04, 8.09], [11.86, 7.36, 12.49], [13.52, 6.47, 8.5], [6.31, 0.52, 10.62], [13.58, 2.25, 4.01], [1.46, 5.69, 5.28], [3.54, 10.38, 3.06], [2.44, 2.82, 12.76], [1.35, 7.34, 11.16], [14.35, 3.59, 10.71], [6.91, 0.14, 2.08], [9.14, 14.39, 1.8], [11.73, 9.01, 1.61], [5.69, 2.46, 13.07], [9.98, 12.63, 5.25], [4.64, 8.86, 12.26], [9.72, 8.76, 0.48], [12.91, 12.26, 10.47], [0.23, 2.94, 7.19], [14.73, 8.18, 7.32], [6.98, 7.69, 9.45], [6.38, 14.22, 14.01], [1.02, 10.34, 0.1], [4.55, 12.35, 11.18], [0.35, 4.56, 1.7], [7.44, 11.0, 3.04], [8.07, 12.07, 11.47], [1.43, 13.69, 11.36], [10.12, 5.66, 10.12], [4.4, 7.74, 5.26], [10.32, 9.26, 10.53]], "Si": [[3.75, 5.56, 5.38], [8.93, 7.58, 10.69], [3.27, 7.01, 12.43], [6.41, 13.6, 11.79], [6.08, 7.26, 11.49]], "Te": [[2.92, 1.3, 1.58], [10.56, 12.08, 7.61], [8.55, 14.82, 5.47], [0.4, 7.85, 14.37], [1.59, 13.92, 8.83], [2.95, 1.23, 6.25], [7.14, 5.11, 3.79], [5.85, 7.42, 1.71], [8.33, 3.89, 10.44], [9.19, 12.17, 0.51], [13.35, 8.45, 5.2], [3.9, 0.65, 13.48], [5.67, 11.78, 15.0], [6.91, 7.17, 5.72], [3.56, 12.88, 2.29], [13.18, 13.38, 14.11], [8.21, 3.19, 1.11], [10.25, 0.29, 10.12], [10.04, 12.93, 12.92], [13.38, 5.42, 13.38], [10.88, 1.48, 7.74], [8.16, 8.68, 2.73], [12.98, 9.5, 13.33], [14.02, 14.56, 11.51], [1.72, 2.22, 3.98], [6.68, 11.28, 6.58], [1.42, 3.76, 9.24], [5.81, 2.62, 7.24], [7.49, 14.85, 8.34], [12.78, 14.88, 4.42], [10.0, 6.26, 6.26], [13.17, 4.62, 6.89], [5.79, 3.98, 0.08], [12.99, 14.73, 7.15], [0.96, 14.52, 0.75], [12.44, 11.54, 1.85], [3.56, 9.62, 8.98], [14.44, 10.32, 11.08], [14.99, 2.27, 12.89], [1.1, 6.68, 2.96], [10.14, 1.52, 13.82], [0.3, 11.6, 8.0], [10.87, 8.94, 6.23], [15.0, 10.58, 2.4], [3.38, 12.08, 13.46], [6.19, 13.97, 4.24], [12.88, 4.59, 1.01], [10.53, 5.57, 3.6], [10.9, 2.9, 4.05]]}}, "density": {"method": "The volume that VASP's r²SCAN+rVV10 gave after the learned potential's quench.", "known_error": "It was about 4% under the measured density in 32 chalcogenide glasses and films.", "g_per_cm3": 4.93}, "thermal_conductivity": {"method": "Calculated by the harmonic theory of Allen and Feldman, in r²SCAN+rVV10 without spin, by our plane-wave PAW DFT code. That relaxed the cell's atoms again at its volume, to 0.003 eV/Å, and found its force constants by perturbation theory, at 300 eV and Γ. They were interpolated to 4×4×4 wavevectors, with the long-ranged forces of the Born charges. A mode's diffusivity sums its couplings to the others by the heat flux, and we gave that sum's delta function a Gaussian's standard deviation of 0.29 meV, which is four spacings of the lower half of the modes. The modes have Bose–Einstein statistics, and the structure is frozen at every temperature. Anharmonicity, the long free paths of sound waves, any electrons' heat and a film's interfaces are left out.", "known_error": "It usually reads low, and it failed its check on changes. For about 35 chalcogenide glasses and films at room temperature, it gave a median of about 0.75 of the measured value, and 0.6 to 1.15 for eight in ten. Most bulk selenides read about 0.7, as did Ge₂Sb₂Te₅, the best-measured film, while one laboratory's films and two Te-rich glasses mostly read high. It followed the changes among bulk Ge–Ga–Se glasses, but among like tellurides it did worse than assuming none. Other temperatures are unchecked, and many such glasses soften or crystallise below 600 K.", "at_300_k_w_per_m_k": 0.127, "along_x_y_and_z_at_300_k_w_per_m_k": [0.144, 0.111, 0.126], "by_temperature_w_per_m_k": {"100 K": 0.121, "150 K": 0.125, "200 K": 0.126, "250 K": 0.127, "300 K": 0.127, "400 K": 0.128, "500 K": 0.128, "600 K": 0.128}}, "dielectric_response": {"method": "Perturbation theory in r²SCAN+rVV10 by our DFT code, on one shifted k-point, with the ions' part from the harmonic modes at Γ. One soft mode can dominate that part in a cell.", "known_error": "These weren't checked against measurements, and defect levels in a quenched cell's gap can inflate them. In 99 chalcogenide cells the electronic constant was a median 6% above that of a method in VASP, and the static one 9%. In this cell, the program warned that the k-points may be too few for this response.", "electronic_dielectric_constant": 12.0, "static_dielectric_constant": 25.7, "mean_born_charges_e": {"Se": -0.97, "Si": 2.5, "Te": 0.66}}, "run_times": ["r²SCAN+rVV10 relaxation, perturbation theory with a field and Allen–Feldman sums in our DFT code (100 atoms): 3,430 s on 16 vCPUs (AMD EPYC)."]}